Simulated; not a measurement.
{"material": "amorphous SiO₂/largely crystalline HfO₂ with an oxide layer of Sr, at 3.6×10¹⁴ cations/cm²", "family": "thinner and thicker dipole layers between amorphous silica and largely crystalline hafnia", "design": {"dopant": "Sr", "codopant": null, "share": 50, "cations": 4}, "added_cations_1e14_per_cm2": {"Sr": 3.63}, "method": "Learned potentials made this structure. NEP89 quenched the two films, and PET-MAD relaxed them, and then, with every mass set to 25 u, melted the middle of the stack at 5000 K, held it at 3200 K for 4.5 ps, cooled it to 1400 K in 9 ps and then to 100 K, and relaxed it. r²SCAN at 500 eV (PAW, Γ point, dipole correction) then relaxed it for up to 12 steps, towards 0.12 eV/Å. Atoms tagged 0 stayed where the potentials put them, and those tagged 2 moved as one body. The undoped stacks' and crystalline oxides' values were calculated beforehand in the DFT code, with the same PAW files. A threshold shift is the vacuum step of a blank, which is the same stack with a layer of HfO₂, less this stack's. The blank's layer has as many cations as this one. What HSE06 adds to the blank is taken from a blank with eight. No cell was tested for whether bonds still join the silica to the hafnia.", "check_against_measurements": "At this dose the method failed its check. With La, Al and Y, mean shifts from the blank were 0.165 V off, where predicting no shift gives 0.166, though the three came out in the measured order. From the stack with no layer, which wasn't the check's zero, they were 0.05 V off. The measured values were interpolated or scaled from other doses, and the other elements and quantities are unchecked at this one. Measured with Sr alone, in other stacks: the most negative of five caps of unknown dose (Kirsch et al., Applied Physics Letters, 2008), whose shifts were 0.25 to 0.6 V in size (Sivasubramani et al., VLSI Symposium 2007).", "limits": "There is no silicon channel, gate metal or fixed charge, and the layer was put at the interface by hand. The potentials have no explicit long-range electrostatics. PET-MAD's energies favour large dipoles more than r²SCAN's do, so it probably exaggerates differences between layers. The slab's free faces can set its gap. The melt's height is fixed by an assumed volume for each oxide, which the added thickness mostly repeats.", "note": "This is one small glass. Its step scatters from glass to glass by 0.6 to 1.2 V, depending on the layer, so only the mean of many is a prediction. A state's shares are as the DFT code divides it among the atoms, and another division would give other shares.", "zero_of_the_shifts": "The blank only adds HfO₂ to HfO₂, which should shift nothing, yet its vacuum step lies 0.21 ± 0.05 V from that of the stack with no layer, for an unknown cause. So the zero of these shifts is unsure by about that much, and those from the blank were mostly more negative than the measured ones.", "threshold_shift_of_all_cells_V": {"mean": -0.639, "standard_error": 0.076, "cells": 128, "mean_from_the_stack_with_no_layer": -0.425}, "r2SCAN": {"vacuum_step_hafnia_less_silica_eV": -1.329, "slab_gap_eV": 4.353, "highest_filled_state_shares": {"O": 0.94, "Si": 0.03, "Hf": 0.01, "Sr": 0.02}, "lowest_empty_state_shares": {"O": 0.39, "Si": 0.0, "Hf": 0.6, "Sr": 0.0}, "threshold_shift_V": -0.523, "largest_force_left_eV_per_angstrom": 0.066, "dopants": {"Sr": {"effective_coordination_number": 5.04, "oxygen_bond_angstrom": 2.506, "share_of_its_oxygens_on_Si": 0.71, "share_of_its_oxygens_on_Hf": 0.59}}, "Si_O_Si_bridges": 42, "oxygens_on_one_Si": 12, "O_O_bonds": 0}, "structure_from_the_learned_potentials": {"cell_angstrom": [10.5, 10.5, 28.0], "elements": "O O O O Si O Si O O O O O Si O O Si Si Si O Si Si O O O Si O Si O O Si O O O Si O O O O O Si Si O O Si O O O O O Si Si O O O O O O Si Si O Si O O O Si Si O O Si O O Si O O Hf Hf O O O O O O O O O Hf Hf O Hf O Hf Hf Hf Hf O O Hf O Hf O O O O O O O O Hf Hf O Hf Hf Hf O O O Hf O O O O O O Hf O Hf O O O O O O Hf Hf O O O Hf O O O O Hf Hf O O O Sr Sr Sr Sr O", "tags": "10110000110111101011100100001110110111110001000101110100000011100101001011211212112221121211122221221211121222221122222121121111121221211112221211111111", "positions_angstrom": [[4.353, 8.72, 9.666], [8.443, 6.073, 7.93], [6.038, 3.864, 11.098], [4.985, 10.066, 11.925], [9.724, 2.888, 8.412], [2.887, 0.908, 8.116], [4.263, 3.494, 7.084], [10.034, 6.24, 5.92], [2.647, 7.091, 10.575], [9.495, 8.532, 12.12], [4.219, 4.968, 6.417], [10.421, 6.427, 10.295], [3.657, 1.765, 9.29], [5.266, 6.364, 10.426], [9.21, 1.68, 14.921], [7.697, 0.242, 5.941], [0.094, 9.661, 11.707], [8.454, 5.959, 6.297], [8.877, 2.763, 12.506], [2.128, 3.221, 11.504], [2.107, 3.435, 14.487], [3.634, 6.554, 8.279], [2.22, 6.694, 6.114], [9.578, 0.438, 11.632], [1.938, 1.7, 7.03], [7.77, 4.581, 5.707], [6.352, 8.117, 6.201], [4.83, 7.526, 6.057], [7.896, 5.662, 10.424], [5.202, 9.9, 10.365], [6.474, 5.919, 12.726], [3.028, 2.708, 6.328], [8.911, 8.767, 9.047], [9.175, 5.709, 9.42], [8.655, 2.882, 7.224], [9.186, 2.112, 9.777], [9.94, 8.83, 14.769], [2.748, 3.34, 12.99], [0.721, 9.283, 10.241], [9.73, 2.002, 11.319], [7.491, 9.409, 8.584], [9.236, 10.458, 5.498], [0.541, 7.594, 8.015], [1.356, 6.19, 11.128], [6.641, 9.567, 5.469], [3.904, 3.24, 8.676], [10.012, 4.357, 9.046], [6.787, 9.773, 9.988], [6.643, 8.289, 7.784], [4.027, 7.121, 9.722], [6.417, 5.397, 11.152], [1.381, 6.625, 12.661], [7.672, 0.173, 7.575], [1.891, 4.659, 10.842], [0.144, 10.117, 7.782], [0.609, 8.67, 5.614], [5.844, 3.1, 6.913], [0.024, 8.908, 8.863], [0.727, 7.261, 6.415], [7.322, 1.73, 5.389], [9.35, 3.085, 14.132], [0.716, 2.469, 11.533], [3.021, 2.129, 10.718], [1.306, 0.767, 5.858], [0.179, 10.134, 6.152], [9.105, 8.104, 13.603], [0.671, 2.4, 7.83], [8.237, 4.16, 14.611], [3.73, 6.478, 6.681], [7.495, 7.1, 5.655], [4.958, 0.88, 9.654], [7.357, 3.101, 6.296], [7.385, 1.914, 18.239], [2.526, 3.197, 17.92], [7.254, 6.983, 22.183], [0.606, 3.654, 18.409], [9.77, 7.249, 16.856], [8.402, 1.733, 22.611], [7.162, 5.19, 18.373], [8.728, 3.484, 20.798], [7.564, 10.451, 16.663], [9.992, 8.78, 19.062], [3.152, 5.229, 22.608], [0.754, 3.48, 20.605], [0.715, 8.732, 22.563], [0.783, 10.254, 18.541], [8.979, 1.531, 16.985], [8.403, 8.731, 22.611], [6.18, 3.53, 18.519], [6.002, 3.485, 20.598], [3.498, 8.846, 17.08], [3.724, 1.766, 17.084], [0.354, 7.0, 18.467], [7.254, 3.483, 22.184], [3.158, 8.736, 22.607], [5.961, 8.734, 22.552], [4.594, 8.735, 21.078], [0.45, 3.57, 14.224], [9.845, 8.734, 21.089], [3.157, 1.734, 22.607], [4.352, 6.894, 17.021], [3.473, 3.483, 20.79], [7.602, 8.234, 14.249], [9.271, 6.475, 13.772], [1.875, 8.418, 18.191], [3.478, 6.984, 20.798], [4.95, 3.49, 16.835], [4.593, 1.735, 21.077], [7.257, 10.482, 22.184], [0.713, 1.735, 22.566], [9.845, 1.734, 21.09], [2.007, 3.482, 22.188], [6.241, 10.395, 18.302], [10.136, 10.395, 16.937], [8.726, 6.986, 20.792], [5.957, 5.234, 22.555], [2.007, 6.983, 22.188], [6.004, 6.982, 20.596], [0.756, 6.986, 20.604], [4.649, 5.146, 18.936], [3.477, 10.486, 20.791], [1.636, 5.603, 17.665], [4.848, 10.487, 16.81], [2.012, 10.483, 22.189], [2.379, 0.28, 17.421], [6.106, 6.881, 18.255], [9.978, 3.284, 16.898], [10.306, 1.675, 18.884], [4.829, 1.682, 18.878], [0.709, 5.238, 22.556], [1.324, 9.886, 12.678], [8.399, 5.236, 22.607], [4.591, 5.233, 21.08], [3.494, 5.016, 17.201], [5.961, 1.736, 22.551], [4.835, 8.804, 18.852], [10.013, 5.228, 19.045], [7.46, 6.0, 14.421], [7.287, 8.544, 18.217], [8.73, 10.483, 20.798], [0.756, 10.482, 20.608], [6.005, 10.482, 20.598], [8.315, 8.557, 16.332], [9.841, 5.236, 21.083], [2.735, 8.636, 15.277], [6.997, 6.873, 16.251], [2.667, 4.739, 15.274], [3.245, 8.469, 12.821], [6.384, 1.801, 11.834], [0.93, 6.562, 15.025], [1.069, 0.112, 14.942], [2.596, 2.112, 15.3]]}, "structure_after_r2SCAN": {"cell_angstrom": [10.5, 10.5, 28.0], "elements": "O O O O Si O Si O O O O O Si O O Si Si Si O Si Si O O O Si O Si O O Si O O O Si O O O O O Si Si O O Si O O O O O Si Si O O O O O O Si Si O Si O O O Si Si O O Si O O Si O O Hf Hf O O O O O O O O O Hf Hf O Hf O Hf Hf Hf Hf O O Hf O Hf O O O O O O O O Hf Hf O Hf Hf Hf O O O Hf O O O O O O Hf O Hf O O O O O O Hf Hf O O O Hf O O O O Hf Hf O O O Sr Sr Sr Sr O", "tags": "10110000110111101011100100001110110111110001000101110100000011100101001011211212112221121211122221221211121222221122222121121111121221211112221211111111", "positions_angstrom": [[4.293, 8.706, 9.721], [8.443, 6.073, 7.93], [5.944, 3.746, 10.875], [4.93, 10.041, 11.951], [9.724, 2.888, 8.412], [2.887, 0.908, 8.116], [4.263, 3.494, 7.084], [10.034, 6.24, 5.92], [2.606, 7.011, 10.576], [9.295, 8.401, 12.063], [4.219, 4.968, 6.417], [10.357, 6.422, 10.275], [3.634, 1.769, 9.29], [5.239, 6.33, 10.385], [8.746, 1.338, 14.81], [7.697, 0.242, 5.941], [-0.087, 9.53, 11.685], [8.454, 5.959, 6.297], [8.613, 2.532, 12.427], [1.921, 3.132, 11.444], [1.756, 3.119, 14.41], [3.634, 6.554, 8.279], [2.22, 6.694, 6.114], [9.428, 0.301, 11.492], [1.938, 1.7, 7.03], [7.77, 4.581, 5.707], [6.352, 8.117, 6.201], [4.83, 7.526, 6.057], [7.839, 5.583, 10.406], [5.175, 9.885, 10.391], [6.276, 5.644, 12.655], [3.028, 2.708, 6.328], [8.909, 8.775, 9.048], [9.128, 5.678, 9.416], [8.655, 2.882, 7.224], [9.09, 2.067, 9.683], [9.635, 8.534, 14.707], [2.484, 3.167, 12.959], [0.687, 9.196, 10.276], [9.532, 1.871, 11.228], [7.491, 9.409, 8.584], [9.236, 10.458, 5.498], [0.541, 7.594, 8.015], [1.279, 6.141, 11.093], [6.641, 9.567, 5.469], [3.904, 3.24, 8.676], [10.012, 4.357, 9.046], [6.743, 9.741, 9.975], [6.643, 8.289, 7.784], [3.99, 7.102, 9.731], [6.328, 5.266, 11.04], [1.254, 6.586, 12.62], [7.672, 0.173, 7.575], [1.774, 4.599, 10.832], [0.144, 10.117, 7.782], [0.609, 8.67, 5.614], [5.844, 3.1, 6.913], [0.024, 8.908, 8.863], [0.727, 7.261, 6.415], [7.322, 1.73, 5.389], [9.007, 2.757, 14.07], [0.498, 2.415, 11.445], [2.876, 2.094, 10.666], [1.306, 0.767, 5.858], [0.179, 10.134, 6.152], [8.84, 7.853, 13.492], [0.671, 2.4, 7.83], [7.92, 3.865, 14.529], [3.73, 6.478, 6.681], [7.495, 7.1, 5.655], [4.904, 0.878, 9.719], [7.357, 3.101, 6.296], [6.869, 1.546, 18.148], [2.015, 2.803, 17.829], [6.716, 6.57, 22.062], [0.097, 3.266, 18.304], [9.277, 6.846, 16.687], [7.864, 1.32, 22.49], [6.642, 4.825, 18.198], [8.19, 3.071, 20.677], [7.021, 10.135, 16.511], [9.448, 8.36, 18.939], [2.614, 4.816, 22.487], [0.216, 3.067, 20.484], [0.177, 8.319, 22.442], [0.231, 9.834, 18.43], [8.456, 1.167, 16.895], [7.865, 8.318, 22.49], [5.667, 3.171, 18.413], [5.465, 3.072, 20.477], [2.991, 8.491, 17.013], [3.226, 1.388, 17.007], [-0.205, 6.579, 18.334], [6.716, 3.07, 22.063], [2.62, 8.324, 22.486], [5.424, 8.321, 22.431], [4.056, 8.322, 20.957], [0.114, 3.158, 14.162], [9.308, 8.32, 20.968], [2.619, 1.32, 22.486], [3.83, 6.521, 16.93], [2.935, 3.07, 20.669], [7.326, 7.956, 14.139], [9.009, 6.222, 13.611], [1.313, 8.022, 18.03], [2.94, 6.571, 20.677], [4.44, 3.102, 16.744], [4.055, 1.322, 20.956], [6.719, 10.069, 22.063], [0.175, 1.322, 22.445], [9.307, 1.321, 20.969], [1.469, 3.069, 22.067], [5.732, 10.036, 18.189], [9.542, 9.969, 16.845], [8.188, 6.573, 20.672], [5.419, 4.821, 22.434], [1.469, 6.57, 22.067], [5.466, 6.569, 20.475], [0.218, 6.573, 20.483], [4.151, 4.742, 18.84], [2.939, 10.073, 20.67], [1.127, 5.192, 17.621], [4.334, 10.121, 16.708], [1.474, 10.07, 22.068], [1.835, -0.081, 17.332], [5.625, 6.54, 18.081], [9.515, 2.881, 16.769], [9.756, 1.265, 18.754], [4.317, 1.286, 18.781], [0.172, 4.824, 22.435], [1.08, 9.787, 12.719], [7.862, 4.823, 22.486], [4.053, 4.82, 20.959], [2.987, 4.636, 17.144], [5.423, 1.323, 22.43], [4.332, 8.42, 18.736], [9.459, 4.815, 18.917], [7.214, 5.733, 14.346], [6.791, 8.215, 18.088], [8.192, 10.07, 20.677], [0.218, 10.069, 20.487], [5.467, 10.069, 20.477], [7.91, 8.291, 16.22], [9.303, 4.823, 20.962], [2.329, 8.356, 15.189], [6.53, 6.601, 16.108], [2.228, 4.427, 15.229], [3.059, 8.448, 12.795], [6.025, 1.848, 12.076], [0.653, 6.389, 14.912], [0.622, -0.126, 14.938], [2.254, 1.775, 15.175]]}, "run_times": ["melt and quench of 2 cells with the learned potential PET-MAD, 64 runs (152 atoms): 2,214 to 6,472 s each on 4 vCPUs (AMD EPYC, Intel Xeon).", "r²SCAN relaxation, 128 runs (152 atoms): 79 to 532 s each on 16 vCPUs (AMD EPYC, Intel Xeon).", "HSE06 single point, 4 runs (152 atoms): 392 to 471 s each on 16 vCPUs (AMD EPYC)."]}